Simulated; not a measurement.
{"formula": "Sc3RuPt2", "space_group": "P4/mmm", "property": "Bader charges", "method": {"name": "r²SCAN, with Bader's analysis of the density", "program": "our DFT code", "known_error": "In our tests on over 100 crystals, our DFT code's and VASP's mean charges of an element differed by 0.01 e in the median, and by about 0.3 e at most, in perchlorates, where our DFT code's match a calculation with all the electrons."}, "notes": ["Sites are numbered by element in the order of the structure's list, and are given only where an element's atoms differ by 0.05 e or more.", "A Bader charge is not an oxidation state: in a salt it's usually smaller, and in an alloy it also counts how the atoms share the space.", "Our own script averages the atoms' charges, and gives any maximum of the density on a bond between two like atoms of a non-metal or metalloid to those atoms.", "Electrons between the atoms, as in an electride, count as an atom's unless the density has a maximum there.", "The values leave out spin–orbit coupling."], "structure": {"cell": {"a": 3.303, "c": 9.421}, "sites": [["Sc", "1a", 0, 0, 0], ["Sc", "2g", 0, 0, 0.3397], ["Ru", "1d", 0.5, 0.5, 0.5], ["Pt", "2h", 0.5, 0.5, 0.1653]], "relaxed_in": "r²SCAN", "starting_structure": "a calculated one from the Alexandria database"}, "values": {"mean_charges_e": {"Sc": 1.61, "Ru": -1.53, "Pt": -1.65}, "charges_of_unlike_sites_e": {"Sc1": 1.67, "Sc2": 1.58}, "mean_basin_volumes_Å3": {"Sc": 10.0, "Ru": 23.2, "Pt": 24.8}}, "ground_state": {"method": "r²SCAN", "program": "our DFT code", "energy_above_hull_meV_per_atom": 7, "magnetic_order": "none"}, "run_times": {"this_property": ["Our DFT code, r²SCAN single point with Bader charges (6 atoms, 864 k-points): 15 s on 4 vCPUs (AMD EPYC)."]}}